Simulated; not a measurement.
{"formula": "FeGe", "space_group": "P6/mmm", "property": "plasma frequency and Fermi velocity", "method": {"name": "r²SCAN", "program": "The DFT code and BoltzTraP2 26.3.1", "known_error": "In our tests on 28 metals, its plasma frequencies missed the measured ones by 13% in the median and were mostly too high, most of all in the magnets Fe and FeSn, at 1.7 and 2.6 times the measured."}, "notes": ["BoltzTraP2 interpolated the bands from 630 irreducible k-points. The sums over the Fermi surface are at 300 K, without spin–orbit coupling. The plasma frequency is Drude's, unscreened. All electrons are taken to have one mean free path λ, which isn't calculated. Correlations that make electrons heavier are left out.", "These are the figures of the magnetic order that is given, and can change much with that order.", "The remaining notes are on the crystal's structure and ground state.", "r²SCAN puts the magnetic metals Cr, Fe and Co too low in energy beside many of their compounds, so one that has been made can seem unstable, most of all where that element is among its competing phases.", "r²SCAN can give a metal moments that are too large, or that the real one lacks, and can choose the wrong order."], "caution": "The crystal's structure or ground state is in some doubt; see the notes after the results.", "values": {"plasma_frequency_eV": 2.79, "rms_fermi_velocity_1e5_m_per_s": 2.44, "resistivity_times_mean_free_path_1e-16_ohm_m2": 19.3, "lowest_plasma_frequency_eV": 2.11, "highest_plasma_frequency_eV": 3.07, "resistivity_times_mean_free_path_along_best_axis_1e-16_ohm_m2": 16.2, "resistivity_times_mean_free_path_along_worst_axis_1e-16_ohm_m2": 31.6}, "structure": {"cell": {"a": 4.986, "c": 4.087}, "sites": [["Fe", "3f", 0.5, 0, 0], ["Ge", "1a", 0, 0, 0], ["Ge", "2d", "1/3", "2/3", 0.5]], "relaxed_in": "r²SCAN", "starting_structure": "a calculated one from the Materials Project"}, "ground_state": {"method": "r²SCAN", "program": "dft", "energy_above_hull_meV_per_atom": 58, "magnetic_order": "antiferromagnetic", "kind_of_order_is_decided_in_this_method": false}, "notes_on_the_results": {"notes": ["The plasma frequency is 3.07 eV in the ab plane and 2.11 along c, with a root mean square of 2.79.", "The resistivity times λ is 16.2 × 10⁻¹⁶ Ω m² in the ab plane and 31.6 along c, with a harmonic mean of 19.3.", "The remaining notes are on the crystal's structure and ground state.", "The magnetic order is undecided, since the lowest states are too close to rank with confidence."]}, "run_times": {"this_property": ["r²SCAN single point with band energies, 7 runs (12 atoms, 600 k-points, spin-polarised): from 15 s (bands at 56 k-points) to 56 s (bands at 630 k-points) on 16 vCPUs, summing to 3.7 min.", "BoltzTraP2, band interpolation and Boltzmann transport, 4 runs (12 atoms, 14 bands): from 6 s (56 irreducible k-points) to 10 s (630 irreducible k-points) on 4 vCPUs (AMD EPYC), summing to 28 s.", "Together these used 61 vCPU-minutes."]}}